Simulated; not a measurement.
{"step": "AlH2(CH3)* → AlH(CH3)* + H*", "face": "NiAl(110)", "about": "Part of a network of reactions for the thermal atomic layer deposition of NiAl on itself. The slab was cut from the crystal at rev-vdW-DF2's lattice (a = 2.881 Å), and is 6.2 Å thick, with its lowest 50% of atoms held and Al and Ni outermost. In rev-vdW-DF2 it had the lowest surface energy of 8 endings of 5 low-index faces that aren't polar, each in its smallest cell, at chemical potentials midway between those of the film's equilibria with its two neighbouring solids. In rev-vdW-DF2's tests of this slab with Cl, CO and an adatom, a finer k-mesh than the energies' moved an energy of adsorption by up to 0.02 eV (1.2%), a wider cell (where the site was the same) by 0.01 eV (1.1%), and more held layers by 0.04 eV (2.9%), where the percentages are of those energies' mean size.", "method": "Plane-wave PAW DFT in our DFT code. rev-vdW-DF2 made the structures and vibrations, from starts that learned potentials proposed, and r²SCAN+rVV10, optB88-vdW and RPBE are single points on those structures. optB88-vdW is close kin to rev-vdW-DF2, so their agreement shows little, and RPBE has no dispersion, so it binds large fragments too weakly. A star marks what is adsorbed. Each fragment is alone in its cell on a clean face, where a film that grows is crowded and rough. Energies are electronic, with no zero-point energy unless they say so. The slab is Al32Ni32, with its lowest 32 atoms held, in a cell of 0.94 nm² by 22.5 Å, with a dipole correction. Its k-mesh is 2×2 shifted for structures and 3×3 for energies, which are extrapolated from a Gaussian smearing of 0.2 eV. Each energy had a search for lower electronic states. rev-vdW-DF2's also tested for a magnet, and the other methods have spin only where it found one. Wavenumbers are with the slab held still, so by the reduced mass the stretch of a bond to one of its atoms is too low, by up to about half where that atom is much the lighter. Reactants and products are each at their lowest found, and apart, from runs that aren't among those timed here. Free molecules and solids were relaxed in rev-vdW-DF2 too, in cells and meshes of their own, and each method has one cutoff for them and the slab. Atoms count as bonded within 1.22 times the sum of their covalent radii plus 0.1 Å, and hollows of different stacking aren't told apart.", "search": "The learned potential PET-MAD began 18 scans and 40 guesses with the bonds half made, and refined the lowest, which it also tried at 24 other places. Another learned potential climbed from 32 copies of the lowest tops. DFT tried 2 of the lowest paths, and a lower one may exist. Moves between sites and conformers are taken to be faster than the step. One calculator jumped between all these structures, which is the likely cause of any warning on its trajectory's energy.", "known_errors": ["Against 15 barriers of small molecules on Ru, Rh, Ir and NiAl, derived from measurements (three are those of functionals that match molecular beams, one of them RPBE), the mean absolute error was 0.41 eV (46% of the mean size) in rev-vdW-DF2, 0.50 (55%) in r²SCAN+rVV10, 0.35 (39%) in optB88-vdW and 0.16 (18%) in RPBE. On average rev-vdW-DF2 put the 7 from the gas 0.56 eV (77%) too low, the 5 splittings on the surface 0.29 eV (31%) too low and the 3 recombinations 0.28 eV (22%) too high. In rev-vdW-DF2, 29 differences between them of over 0.2 eV (0.87 on average) were 58% off, and 86% had the right sign. So rev-vdW-DF2 missed our pass mark (0.2 eV and 25%, with differences under 50% off and 85% right in sign). RPBE met it. Trends between faces are barely tested. No measured case had a halogen, a precursor or a large ligand, or was on Mo or a silicide.", "In all 26 whole reactions that were checked against tabulated enthalpies (of metal halides, carbonyls and RuO₄), all four methods put the way from the gaseous precursor to the film too far uphill, by a mean 1.6 to 1.9 eV a molecule (47% to 57% of the mean size). Their spread doesn't show this error, and how it's shared among the steps is unknown.", "A random 162 steps were searched again on PET-MAD alone, about three times as hard and from another seed. In rev-vdW-DF2 its top was over 0.1 eV lower (about 14% of a typical barrier) in 24, and that much higher in 11. Only 10 of the lower ones were converged saddles that lead to the products, and those were at most 0.5 eV lower.", "As a test of the program alone, VASP made r²SCAN+rVV10 single points on the same structures for 1099 steps of smaller fragments without spin. Its barriers differed from our DFT code's by a mean 0.004 eV (0.6% of their mean size), and by at most 0.03."], "outcome": "The top is a saddle that was converged on DFT's forces, with a negative curvature along its mode. DFT relaxations from its two sides gave the structures before and after it. Those could stop at 0.05 eV/Å, so either may be a shelf and no true minimum.", "top_above_the_reactants_eV": {"rev-vdW-DF2": 0.03, "r²SCAN+rVV10": -0.04, "optB88-vdW": 0.1, "RPBE": -0.01, "range": "0.14 eV, of values near zero (0.14 eV without RPBE)"}, "top_above_the_free_molecule_eV": {"rev-vdW-DF2": -2.14, "r²SCAN+rVV10": -2.6, "optB88-vdW": -1.97, "RPBE": -1.6, "range": "1.00 eV, 48% of their mean size (0.63 eV without RPBE)", "signs": "agree"}, "reaction_energy_eV": {"rev-vdW-DF2": -0.21, "r²SCAN+rVV10": -0.31, "optB88-vdW": -0.13, "RPBE": -0.24, "range": "0.18 eV, 81% of their mean size (0.18 eV without RPBE)", "signs": "agree"}, "rates": {"about": "By transition-state theory, at kT/h over the highest in free energy of the top and the two sides, with no tunnelling, diffusion or count of equivalent paths. Where two fragments meet, a constant is per site, and is to be multiplied by both coverages. The adsorbate's atoms vibrate harmonically on a rigid slab, with imaginary modes and those under 50 cm⁻¹ raised to that, which understates the entropy of what is loosely bound.", "°C": [200, 300, 400], "forward": "In every method its free energy only falls, so it's at the theory's ceiling of kT/h, about 1e13 per s.", "backward": {"rev-vdW-DF2_zero_point_change_to_the_top_eV": -0.03, "rev-vdW-DF2_prefactor_over_the_top_at_300_°C_per_s": "1.1e+13", "log10_rate_constant_per_s": {"rev-vdW-DF2": [9.8, 10.4, 10.7], "r²SCAN+rVV10": [8.8, 9.5, 10.0], "optB88-vdW": [10.8, 11.1, 11.4], "RPBE": [9.5, 10.1, 10.5], "range": [2.0, 1.6, 1.4], "range_without_RPBE": [2.0, 1.6, 1.4]}}, "from_the_gas": {"about": "Of an ideal gas that is trapped at every collision, and then either leaves or takes this step, on 15 sites a nm².", "collisions_per_site_and_s_at_10_Pa": [12000.0, 11000.0, 10000.0], "log10_chance_per_collision": {"rev-vdW-DF2": [0.0, 0.0, 0.0], "r²SCAN+rVV10": [0.0, 0.0, 0.0], "optB88-vdW": [0.0, 0.0, 0.0], "RPBE": [0.0, 0.0, 0.0], "range": [0.0, 0.0, 0.0], "range_without_RPBE": [0.0, 0.0, 0.0]}}}, "in_rev-vdW-DF2": {"apart": {"AlH2(CH3)*": "Al to 2 Al and 2 Ni; H to 1 Ni; H to 1 Al", "AlH(CH3)*": "Al to 2 Al and 2 Ni; H to 1 Ni", "H*": "H to 1 Al and 2 Ni"}, "along_the_path": {"before": {"eV_against_the_top_on_the_structures_mesh": -0.03, "parting_Al1–H7_Å": 1.9, "bonded": "Al to 2 Al and 2 Ni; H to 1 Ni (×2)"}, "top": {"eV_against_the_top_on_the_structures_mesh": 0.0, "parting_Al1–H7_Å": 2.31, "bonded": "Al to 2 Al and 2 Ni; H to 1 Ni (×2)"}, "after": {"eV_against_the_top_on_the_structures_mesh": -0.16, "parting_Al1–H7_Å": 3.01, "bonded": "Al to 2 Al and 2 Ni; H to 1 Ni; H to 2 Ni"}}, "at_the_top": {"bonds_to_the_slab_Å": {"Al1–Ni(s)": [2.36, 2.38], "Al1–Al(s)": [2.78, 2.9], "H6–Ni(s)": [1.54], "H7–Ni(s)": [1.53]}, "own_bonds_Å": {"Al1–C2": 1.95, "C2–H3": 1.1, "C2–H4": 1.1, "C2–H5": 1.1, "Al1–H6": 1.9}, "bader_charge_e": 0.31, "bader_charges_e": {"Al1": 1.76, "C2": -0.73, "H3": 0.01, "H4": 0.01, "H5": 0.01, "H6": -0.43, "H7": -0.33}, "work_function_eV": {"clean": 4.89, "with_it": 4.5}, "d_band_centre_of_the_bonded_atoms_when_clean_eV": -1.53, "largest_move_of_a_slab_atom_Å": 0.24, "wavenumbers_cm-1": "291i 53 71 93 131 196 237 247 313 631 649 657 786 1177 1398 1399 1668 1686 2940 3012 3025", "structure_Å": "Al1 0.00 0.00 1.85; C2 0.08 0.19 3.79; H3 1.01 0.70 4.10; H4 0.04 -0.79 4.29; H5 -0.77 0.79 4.15; H6 -1.22 -1.43 1.56; H7 0.79 2.08 1.25; Al(s) 1.64 -1.23 -0.03; Al(s) -1.83 1.20 -0.06; Ni(s) -0.97 -1.22 0.05; Ni(s) 0.76 1.22 -0.02"}}, "notes": ["No barrier was sought between the gas and its adsorbed state.", "In r²SCAN+rVV10 the top lies below the reactants or the products, so the barrier is only the rise to the higher of those."], "run_times": ["a search for a fragment's poses with the learned potential PET-MAD (71 atoms): 178 s on 16 vCPUs (AMD EPYC).", "a search for a step's saddles with the learned potential PET-MAD (71 atoms): 533 s on 16 vCPUs (AMD EPYC).", "rev-vdW-DF2 search for a saddle and its ends in our DFT code, with the learned potential PET-MAD choosing the steps (71 atoms): 326 s on 16 vCPUs (AMD EPYC).", "rev-vdW-DF2 relaxation of a slab in our DFT code (64 atoms): 23 s on 16 vCPUs (AMD EPYC).", "rev-vdW-DF2 single point on a slab in our DFT code, with a search for lower electronic states, 3 runs (64 to 71 atoms): 11 to 220 s each on 16 vCPUs (AMD EPYC).", "r²SCAN+rVV10 single point on a slab in our DFT code, with a search for lower electronic states, 2 runs (64 to 71 atoms): 71 to 103 s each on 16 vCPUs (AMD EPYC).", "optB88-vdW single point on a slab in our DFT code, with a search for lower electronic states, 2 runs (64 to 71 atoms): 18 to 49 s each on 16 vCPUs (AMD EPYC).", "RPBE single point on a slab in our DFT code, with a search for lower electronic states, 2 runs (64 to 71 atoms): 17 to 20 s each on 16 vCPUs (AMD EPYC).", "searches for saddles and their ends with a learned potential, and not DFT (71 atoms): 21 s on one shared H100.", "rev-vdW-DF2 force constants of an adsorbate by finite differences in our DFT code, 2 runs (71 atoms): 215 to 255 s each on 16 vCPUs (AMD EPYC)."]}